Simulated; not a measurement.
{"formula": "Ba2AuGa3", "space_group": "Fmmm", "property": "plasma frequency and Fermi velocity", "method": {"name": "r²SCAN", "program": "The DFT code and BoltzTraP2 26.3.1", "known_error": "In our tests on 28 metals, its plasma frequencies missed the measured ones by 13% in the median and were mostly too high, most of all in the magnets Fe and FeSn, at 1.7 and 2.6 times the measured."}, "notes": ["BoltzTraP2 interpolated the bands from 2032 irreducible k-points. The sums over the Fermi surface are at 300 K, without spin–orbit coupling. The plasma frequency is Drude's, unscreened. All electrons are taken to have one mean free path λ, which isn't calculated. Correlations that make electrons heavier are left out."], "values": {"plasma_frequency_eV": 3.32, "rms_fermi_velocity_1e5_m_per_s": 4.74, "resistivity_times_mean_free_path_1e-16_ohm_m2": 23.2, "lowest_plasma_frequency_eV": 1.69, "highest_plasma_frequency_eV": 3.92, "resistivity_times_mean_free_path_along_best_axis_1e-16_ohm_m2": 17.1, "resistivity_times_mean_free_path_along_worst_axis_1e-16_ohm_m2": 65.9}, "structure": {"cell": {"a": 8.996, "b": 9.836, "c": 15.562}, "sites": [["Ba", "8f", 0.25, 0.25, 0.25], ["Ba", "8h", 0, 0.2314, 0], ["Au", "8i", 0, 0, 0.1675], ["Ga", "8i", 0, 0, 0.3373], ["Ga", "16n", 0.2395, 0, 0.4183]], "relaxed_in": "r²SCAN", "starting_structure": "a calculated one from the Alexandria database"}, "ground_state": {"method": "r²SCAN", "program": "dft", "energy_above_hull_meV_per_atom": 47, "magnetic_order": "none"}, "notes_on_the_results": {"notes": ["The plasma frequency is 3.92 eV along c, 3.86 along a and 1.69 along b, with a root mean square of 3.32. On their own k-mesh, these sums have 0.54 states per eV and atom at the Fermi level.", "The resistivity times λ is 17.1 × 10⁻¹⁶ Ω m² along c, 17.9 along a and 65.9 along b, with a harmonic mean of 23.2."]}, "run_times": {"this_property": ["r²SCAN single point with band energies, 10 runs (12 atoms, 147 k-points): from 11 s (bands at 50 k-points) to 58 s (bands at 1,016 k-points) on 16 vCPUs (AMD EPYC), summing to 6.1 min.", "BoltzTraP2, band interpolation and Boltzmann transport, 5 runs (12 atoms, 8 bands): from 4 s (50 irreducible k-points) to 28 s (2,032 irreducible k-points) on 4 vCPUs (AMD EPYC), summing to 48 s.", "Together these used 1.7 vCPU-hours."]}}